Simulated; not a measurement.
{"formula": "Mg2IrBi", "space_group": "P4/mmm", "property": "relaxed structure and formation energy", "method": {"name": "r²SCAN", "program": "dft", "known_error": "On compounds other than oxides and halides in our tests, it missed measured formation enthalpies by 0.06 eV per atom and volumes by 1.6% on average. Its competing phases and elements may have used any of our builds. Put on one zero, their energies agreed within 0.13 meV per atom in nine of ten, but about one magnetic run in fifty ended in another state."}, "notes": ["A learned potential took the relaxation's first steps, and DFT finished it. No distortion of lower symmetry was looked for, except any that an order of spins or orbitals brings, so the crystal may be unstable against one.", "The values with spin–orbit coupling rest on a further run, with no atom moved. All the others leave it out. In our tests on four compounds of Pb, formation energies lay 0.12 eV per atom below measured enthalpies on average without the coupling, and 0.03 below with it.", "The hull is built from a list of measured and predicted phases of these elements, in the same method. Most of those were relaxed by a learned potential and then loosely by DFT, which in a few left the potential's cell as it was.", "In our tests the cohesive energies of 22 transition metals missed by 0.4 eV per atom on average, and a compound carries its elements' errors in proportion.", "Without spin–orbit coupling, which lowers free atoms of Tl, Pb, Bi and Po, the cohesive energy is too high.", "The states at the Fermi level are averaged over about 0.1 eV.", "The formation energy is relative to hcp Mg, fcc Ir and rhombohedral Bi.", "Our list of phases has no other structure of this formula, so none was compared."], "structure": {"cell": {"a": 3.192, "c": 8.074}, "sites": [["Mg", "2g", 0, 0, 0.1801], ["Ir", "1c", 0.5, 0.5, 0], ["Bi", "1d", 0.5, 0.5, 0.5]], "relaxed_in": "r²SCAN", "before_relaxation": {"source": "a calculated one from the Alexandria database", "space_group": "P4/mmm", "cell": {"a": 3.208, "c": 8.167}, "sites": [["Mg", "2g", 0, 0, 0.1822], ["Ir", "1c", 0.5, 0.5, 0], ["Bi", "1d", 0.5, 0.5, 0.5]]}}, "values": {"formation_energy_eV_per_atom": -0.243, "energy_above_hull_meV_per_atom": 95, "cohesive_energy_eV_per_atom": 3.45, "band_gap_eV": 0.0, "states_at_fermi_level_per_eV_per_atom": 0.33, "unenhanced_sommerfeld_coefficient_mJ_per_K2_per_mol_of_atoms": 0.78, "density_g_per_cm3": 9.08, "volume_Å3_per_atom": 20.56, "magnetic_order": "none", "formation_energy_with_spin_orbit_eV_per_atom": -0.216, "band_gap_with_spin_orbit_eV": 0.0, "states_at_fermi_level_with_spin_orbit_per_eV_per_atom": 0.33, "dimensions_of_bonding": 3, "is_polar": false, "nearest_neighbours_Å": {"Mg–Ir": 2.68, "Bi–Bi": 3.19}, "neighbours": {"Mg": "4 Ir at 2.68 Å, 5 Mg (1 at 2.91 and 4 at 3.19 Å) and 4 Bi at 3.43 Å", "Ir": "8 Mg at 2.68 Å [cube]", "Bi": "4 Bi at 3.19 Å and 8 Mg at 3.43 Å"}, "shortest_distances_of_other_pairs_Å": {"Ir–Ir": 3.19}, "lowest_mixture_of_other_formulas": [{"formula": "Mg3Bi2", "space_group": "Ia-3", "share_of_atoms": 0.556, "formation_energy_eV_per_atom": -0.324, "structure_is_from": "the Materials Project"}, {"formula": "Mg2Ir3", "space_group": "C2/m", "share_of_atoms": 0.417, "formation_energy_eV_per_atom": -0.377, "structure_is_from": "the Materials Project"}, {"formula": "Bi", "share_of_atoms": 0.028}], "energy_above_that_mixture_meV_per_atom": 95}, "notes_on_the_results": {"notes": ["No lower state came from starting with parallel or opposed spins."]}, "run_times": {"relaxation_and_ground_state": ["The learned potential PET-MAD, first guess at the structure, which DFT may not use (4 atoms): 9 s on 4 vCPUs (Intel Xeon).", "r²SCAN single point, 10 runs: from 5 s (4 atoms, 384 k-points, light settings) to 19 s (8 atoms, 256 k-points, spin-polarised, light settings) on 4 vCPUs (AMD EPYC), summing to 1.9 min.", "r²SCAN relaxation (4 atoms, 432 k-points, 6 steps): 11 s on 4 vCPUs (AMD EPYC).", "r²SCAN relaxation (4 atoms, 2,560 k-points, 6 steps): 11 s on 16 vCPUs (AMD EPYC).", "r²SCAN single point with band energies (4 atoms, 576 k-points, bands at 256 k-points): 12 s on 4 vCPUs (AMD EPYC).", "r²SCAN single point with density of states (4 atoms, 2,000 k-points): 18 s on 4 vCPUs (AMD EPYC).", "r²SCAN+SOC single point with density of states (4 atoms, 2,000 k-points): 19 s on 16 vCPUs (AMD EPYC).", "Together these used 19 vCPU-minutes."]}}